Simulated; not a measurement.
{"formula": "C9H11NO5S", "space_group": "P2_1", "property": "effective masses", "method": {"name": "r²SCAN+rVV10 without spin–orbit coupling or phonons, as the bare bands' conductivity masses, averaged over each edge's carriers at 300 K", "program": "The DFT code and BoltzTraP2 26.3.1"}, "notes": ["A carrier's mass is the harmonic mean over directions.", "The distance to the next band is the least at one k-point, among the states within 0.1 eV of the edge.", "A density-of-states mass gives the effective density of states at 300 K, and can lie under the conductivity mass where a band isn't parabolic.", "Values are capped at 50 mₑ. A heavier mass is only rough, and the interpolation's noise can make it far too light.", "Coordinates of k are in the reciprocal axes of the conventional cell.", "The remaining notes are on the crystal's structure and ground state.", "In a crystal of molecules, the gap in r²SCAN+rVV10 was typically 35 to 45% narrower than by G₀W₀ in our tests."], "values": {"electron_mass_mₑ": 6.2, "electron_masses_by_direction_mₑ": {"along a": 2.9, "along b": 8.6, "normal to the ab plane": "over 50"}, "electron_density_of_states_mass_mₑ": 10, "effective_density_of_conduction_states_at_300_K_per_cm3": 8.2e+20, "conduction_bottom_at": "near k = (0.43, 0, −0.48)", "distance_to_the_next_conduction_band_eV": 0.0, "hole_mass_mₑ": 19, "hole_masses_by_direction_mₑ": {"normal to the bc plane": 11, "along c": 30, "along b": 33}, "hole_density_of_states_mass_mₑ": 11, "effective_density_of_valence_states_at_300_K_per_cm3": 8.6e+20, "valence_top_at": "zone-boundary point k = (0, 0, 0.5)", "distance_to_the_next_valence_band_eV": 0.0}, "structure": {"cell": {"a": 5.498, "b": 9.108, "c": 10.271, "beta": 99.01}, "sites": [["C", "2a", 0.0507, 0, 0.4806], ["C", "2a", 0.081, 0.0348, 0.6136], ["C", "2a", 0.0795, 0.5556, 0.817], ["C", "2a", 0.1206, 0.7209, 0.829], ["C", "2a", 0.1757, 0.0182, 0.2551], ["C", "2a", 0.2083, 0.0576, 0.3988], ["C", "2a", 0.2752, 0.126, 0.6666], ["C", "2a", 0.399, 0.1505, 0.4536], ["C", "2a", 0.435, 0.1834, 0.5874], ["H", "2a", -0.0042, 0.5472, 1.0101], ["H", "2a", 0.0431, 0.491, 0.3239], ["H", "2a", 0.0978, 0.4265, 0.5596], ["H", "2a", 0.0723, 0.384, 0.9489], ["H", "2a", 0.2028, 0.9004, 0.2429], ["H", "2a", 0.2249, 0.5058, 0.7708], ["H", "2a", 0.2876, 0.5086, 1.0024], ["H", "2a", 0.3122, 0.0752, 0.207], ["H", "2a", 0.3765, 0.8635, 0.8498], ["H", "2a", 0.4145, 0.7537, 0.37], ["H", "2a", 0.5198, 0.1975, 0.3908], ["O", "2a", 0.0433, 0.3062, 0.158], ["O", "2a", 0.0753, 0.1926, 0.8717], ["O", "2a", 0.3522, 0.7568, 0.827], ["O", "2a", 0.4251, 0.0284, 0.9034], ["O", "2a", 0.4871, 0.2885, 0.8613], ["N", "2a", 0.1088, 0.4951, 0.9532], ["S", "2a", 0.321, 0.1647, 0.8376]], "relaxed_in": "r²SCAN+rVV10", "starting_structure": "a measured one from the Crystallography Open Database"}, "ground_state": {"method": "r²SCAN+rVV10", "program": "dft", "energy_above_hull_meV_per_atom": 168, "magnetic_order": "none"}, "notes_on_the_results": {"notes": ["Electrons, whose edge lies at a point near k = (0.43, 0, −0.48): 2.85 mₑ along a, 8.60 along b and 63 normal to the ab plane, with a harmonic mean of 6.20. Their density-of-states mass, with all bands and valleys, is 10.2 mₑ. At the edge's own wavevector, the next band lies 0.04 eV higher. Among the states within 0.1 eV of the edge, that vertical distance falls to zero."], "on_the_method": {"known_error": "We have no test on crystals of molecules or on bands as narrow as its electrons' and holes', whose masses depend strongly on the functional, and whose real carriers often hop as small polarons."}}, "run_times": {"this_property": ["r²SCAN+rVV10 single point with band energies, 6 runs (54 atoms, 20 k-points): from 13 s (bands at 1 k-point) to 2.5 min (bands at 320 k-points) on 16 vCPUs, summing to 7.3 min.", "BoltzTraP2, band interpolation and Boltzmann transport (54 atoms, 10 bands, 518 irreducible k-points): 6 s on 4 vCPUs (AMD EPYC).", "Together these used 2.0 vCPU-hours."]}}